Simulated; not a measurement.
{"formula": "WMoPt3", "space_group": "C2/m", "property": "relaxed structure and formation energy", "method": {"name": "r²SCAN", "program": "our DFT code", "known_error": "On alloys and other crystals with few anions or none in our tests, it missed measured formation enthalpies by 0.05 eV per atom and volumes by 1.5% on average. Its competing phases and elements may have used any of our builds. Put on one zero, their energies agreed within 0.13 meV per atom in nine of ten, but about one magnetic run in fifty ended in another state."}, "notes": ["A learned potential took the relaxation's first steps, and DFT finished it. No distortion of lower symmetry was looked for, except any that an order of spins or orbitals brings, so the crystal may be unstable against one.", "The values with spin–orbit coupling rest on a further run, with no atom moved. All the others leave it out. In our tests on six compounds, our DFT code and VASP differed by 0.01 eV per atom on average in the coupling's effect on the formation energy.", "The hull is built from a list of measured and predicted phases of these elements, in the same method. Most of those were relaxed by a learned potential and then loosely by DFT, which in a few left the potential's cell as it was.", "In our tests the cohesive energies of 22 transition metals missed by 0.4 eV per atom on average, and a compound carries its elements' errors in proportion.", "The states at the Fermi level are averaged over about 0.1 eV.", "A label such as Pt1 counts that element's sites, in the structure's order.", "The formation energy is relative to bcc W, bcc Mo and fcc Pt.", "Our list of phases has no other structure of this formula, so none was compared."], "structure": {"cell": {"a": 14.402, "b": 3.905, "c": 5.582, "beta": 103.1}, "sites": [["W", "4i", 0.1013, 0, 0.0472], ["Mo", "4i", 0.3042, 0, 0.6457], ["Pt", "4i", 0.1087, 0, 0.5522], ["Pt", "4i", 0.2969, 0, 0.1469], ["Pt", "4i", 0.4967, 0, 0.7563]], "relaxed_in": "r²SCAN", "before_relaxation": {"source": "a calculated one from the Alexandria database", "space_group": "C2/m", "cell": {"a": 14.492, "b": 3.932, "c": 5.622, "beta": 102.99}, "sites": [["W", "4i", 0.1015, 0, 0.0471], ["Mo", "4i", 0.3036, 0, 0.6456], ["Pt", "4i", 0.1082, 0, 0.5518], ["Pt", "4i", 0.2968, 0, 0.1466], ["Pt", "4i", 0.4966, 0, 0.7562]]}}, "values": {"formation_energy_eV_per_atom": -0.255, "energy_above_hull_meV_per_atom": 93, "cohesive_energy_eV_per_atom": 6.38, "band_gap_eV": 0.0, "states_at_fermi_level_per_eV_per_atom": 0.65, "unenhanced_sommerfeld_coefficient_mJ_per_K2_per_mol_of_atoms": 1.54, "density_g_per_cm3": 18.79, "volume_Å3_per_atom": 15.29, "magnetic_order": "none", "formation_energy_with_spin_orbit_eV_per_atom": -0.24, "band_gap_with_spin_orbit_eV": 0.0, "states_at_fermi_level_with_spin_orbit_per_eV_per_atom": 0.64, "dimensions_of_bonding": 3, "is_polar": false, "nearest_neighbours_Å": {"Mo–Pt": 2.69, "Pt–Pt": 2.7, "W–Pt": 2.74}, "neighbours": {"W": "9 Pt at 2.74 to 2.80 Å, 2 Mo at 2.75 Å and 1 W at 2.85 Å [cuboctahedron]", "Mo": "8 Pt at 2.69 to 2.84 Å, 2 W at 2.75 Å and 2 Mo at 2.78 Å [cuboctahedron]", "Pt1": "3 Mo (2 at 2.69 and 1 at 2.74 Å), 7 Pt at 2.73 to 3.05 Å and 2 W at 2.79 and 2.80 Å [cuboctahedron]", "Pt2": "5 Pt (2 at 2.71, 2 at 2.73 and 1 at 2.90 Å), 3 W (1 at 2.74 and 2 at 2.80 Å) and 4 Mo (1 at 2.76, 1 at 2.82 and 2 at 2.84 Å) [cuboctahedron]", "Pt3": "1 Mo at 2.70 Å, 7 Pt at 2.70 to 2.92 Å and 4 W (2 at 2.76 and 2 at 2.78 Å) [cuboctahedron]"}, "lowest_mixture_of_other_formulas": [{"formula": "WPt2", "space_group": "Immm", "share_of_atoms": 0.6, "formation_energy_eV_per_atom": -0.348, "structure_is_from": "the Materials Project"}, {"formula": "MoPt", "space_group": "Pmma", "share_of_atoms": 0.4, "formation_energy_eV_per_atom": -0.348, "structure_is_from": "the Materials Project"}], "energy_above_that_mixture_meV_per_atom": 93}, "notes_on_the_results": {"notes": ["No lower state came from starting with parallel or opposed spins."]}, "run_times": {"relaxation_and_ground_state": ["The learned potential PET-MAD, first guess at the structure, which DFT may not use (10 atoms): 14 s on 4 vCPUs (AMD EPYC).", "Our DFT code, r²SCAN single point, 5 runs (10 atoms): from 10 s (240 k-points, light settings) to 34 s (72 k-points, spin-polarised) on 4 vCPUs, summing to 90 s.", "Our DFT code, r²SCAN single point, 9 runs: from 7 s (10 atoms, 200 k-points, spin-polarised, light settings) to 28 s (20 atoms, 120 k-points, spin-polarised, light settings) on 16 vCPUs, summing to 2.2 min.", "Our DFT code, r²SCAN relaxation (10 atoms, 240 k-points, 5 steps): 12 s on 16 vCPUs (AMD EPYC).", "Our DFT code, r²SCAN single point with band energies (10 atoms, 336 k-points, bands at 431 k-points): 11 s on 16 vCPUs (AMD EPYC).", "Our DFT code, r²SCAN single point with density of states (10 atoms, 120 k-points, 960-point k-mesh for the density of states): 11 s on 16 vCPUs (AMD EPYC).", "Our DFT code, r²SCAN+SOC single point with density of states (10 atoms, 120 k-points, 960-point k-mesh for the density of states): 39 s on 16 vCPUs (AMD EPYC).", "Together these used 61 vCPU-minutes."]}}